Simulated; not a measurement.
{"formula": "AgCd2InSe4", "space_group": "I-42m", "property": "lattice thermal conductivity", "of": {"temperature_K": 300}, "method": {"name": "the phonons' Boltzmann equation with three-phonon, four-phonon and isotope scattering, and wave-like tunnelling between branches, on forces from r²SCAN+rVV10", "program": "The DFT code, phono3py 4.13 and FourPhonon 1.3, with our own scripts for the force constants", "known_error": "In our test of r²SCAN near 300 K on 44 crystals that are bonded in three dimensions, it lay typically 13% above single crystals' measured values and 50% above polycrystals', and one in ten was off by a factor of 2."}, "notes": ["The crystal is taken as perfectly ordered, and any mixing of its elements on one kind of site, as in a solid solution, would usually lower the conductivity, and greatly if their masses differ widely.", "The conductivity is a mean over directions, for the perfect lattice as it is at 0 K, whether or not that survives to this temperature.", "The force constants were fitted to the forces in 140 randomly displaced supercells, with Born charges found by perturbation theory with r²SCAN.", "The strongest bonds set the cubic forces' share, which says little of a loosely held atom.", "The carriers' medians are weighted by the heat that each mode carries, and that of the free path needn't be the product of the other two. These medians follow whichever modes still carry the heat, so more scattering can raise them.", "Branches are counted from the lowest at each wavevector.", "The phonons' mesh has 1,210 wavevectors, and a listed mode's share of the heat is that of all its equivalent wavevectors together. The modes nearest Γ also stand for the longer waves that the mesh misses, so their shares, and those of the lowest frequencies, depend on the mesh. The four-phonon rates are sampled at random, so the lifetime and share of a mode that is scattered mostly that way can be far off.", "Tunnelling between branches is in the conductivity, and is left out of the shares of the heat and of the medians.", "The grains' walls are taken to scatter every phonon. The values by axis within one grain have the bulk crystal's tunnelling.", "Wavevectors q are in the reciprocal axes of the conventional cell.", "The remaining notes are on the crystal's structure and ground state.", "r²SCAN+rVV10 puts Cu's and Ag's filled d levels too high, so such a compound's gap is typically 0.6 to 1.1 eV too narrow, and can close."], "caution": "Some of these results are doubtful; see the notes after them.", "structure": {"cell": {"a": 6.115, "c": 11.978}, "sites": [["Ag", "2a", 0, 0, 0], ["Cd", "4d", 0, 0.5, 0.25], ["In", "2b", 0, 0, 0.5], ["Se", "8i", 0.2468, 0.2468, 0.3769]], "relaxed_in": "r²SCAN+rVV10", "starting_structure": "a calculated one from the Alexandria database"}, "values": {"conductivity_W_per_m_K": 1.4, "conductivity_by_axis_W_per_m_K": {"a": 1.4, "b": 1.4, "c": 1.5}, "isotopically_pure_conductivity_W_per_m_K": 1.4, "conductivity_in_100_nm_grains_W_per_m_K": 0.98, "conductivity_by_axis_within_one_100_nm_grain_W_per_m_K": {"a": 0.97, "b": 0.97, "c": 1.0}, "frequency_below_which_heat_is_carried_in_100_nm_grains_cm-1": {"50%": 32, "90%": 96}, "percent_of_heat_by_the_lowest_three_branches_in_100_nm_grains": 52, "lattice_thermal_diffusivity_mm2_per_s": 1.0, "isochoric_heat_capacity_MJ_per_m3_K": 1.43, "heat_carriers": {"median_free_path_nm": 34, "median_speed_km_per_s": 1.6, "median_lifetime_ps": 22, "percent_of_heat_capacity_that_carries_half_the_heat": 0.75}, "frequency_below_which_heat_is_carried_cm-1": {"50%": 22, "90%": 84}, "percent_of_heat_by_frequency_cm-1": {"0 to 20": 45, "20 to 40": 27, "40 to 60": 12, "60 to 80": 4, "80 to 100": 5, "100 to 120": 4, "over 120": 2}, "percent_of_heat_by_branch": {"1": 30, "2": 26, "3": 11, "4": 3, "5": 5, "6": 5, "7 to 24": 22}, "modes_that_carry_the_most_heat": [{"branch": 1, "at": "q = (1/11, 0, 0)", "equivalent_wavevectors": 4, "frequency_cm-1": 8, "speed_km_per_s": 1.7, "lifetime_ps": 220, "percent_of_heat": 5.0}, {"branch": 3, "at": "q = (0, 0, 1/5)", "equivalent_wavevectors": 2, "frequency_cm-1": 19, "speed_km_per_s": 3.3, "lifetime_ps": 76, "percent_of_heat": 4.0}, {"branch": 2, "at": "q = (1/11, 0, 0)", "equivalent_wavevectors": 4, "frequency_cm-1": 9, "speed_km_per_s": 1.7, "lifetime_ps": 170, "percent_of_heat": 3.9}, {"branch": 2, "at": "q = (1/11, 0, 1/5)", "equivalent_wavevectors": 8, "frequency_cm-1": 15, "speed_km_per_s": 1.9, "lifetime_ps": 68, "percent_of_heat": 3.5}, {"branch": 1, "at": "q = (1/11, 0, 1/5)", "equivalent_wavevectors": 8, "frequency_cm-1": 9, "speed_km_per_s": 1.1, "lifetime_ps": 140, "percent_of_heat": 2.6}, {"branch": 3, "at": "q = (1/11, 0, 1/5)", "equivalent_wavevectors": 8, "frequency_cm-1": 26, "speed_km_per_s": 3.1, "lifetime_ps": 16, "percent_of_heat": 2.3}, {"branch": 1, "at": "q = (2/11, 1/11, 1/5)", "equivalent_wavevectors": 16, "frequency_cm-1": 17, "speed_km_per_s": 1.6, "lifetime_ps": 41, "percent_of_heat": 2.2}, {"branch": 2, "at": "q = (1/11, 1/11, 0)", "equivalent_wavevectors": 4, "frequency_cm-1": 15, "speed_km_per_s": 1.9, "lifetime_ps": 86, "percent_of_heat": 2.2}], "heat_capacity_weighted_anharmonic_linewidth_percent_of_frequency": 3.7, "that_linewidth_without_four_phonon_scattering_percent": 2.4, "cubic_forces_at_classical_thermal_displacements_percent_of_harmonic": 24, "four_phonon_percent_of_heat_carrying_phonons_scattering": 40, "tunnelling_percent_of_conductivity": 8}, "ground_state": {"method": "r²SCAN+rVV10", "program": "dft", "energy_above_hull_meV_per_atom": 1, "magnetic_order": "none"}, "notes_on_the_results": {"notes": ["The conductivity would be 95% higher without four-phonon scattering, and 1% lower in the relaxation-time approximation. The rise without four-phonon scattering is more than those collisions' share suggests, partly since it rests on modes with little other scattering, which are sampled coarsely.", "Our own correction for the longest sound waves, which phono3py's mesh samples poorly, gives 13% of the conductivity.", "Tunnelling isn't calculated again for the mean values without four-phonon scattering, with one isotope of each element and in grains, but is held at 0.12 W/(m K).", "By the fitted force constants, the lowest optical mode at Γ is 29 cm⁻¹, moving the atoms mostly perpendicular to c, with 39% of its kinetic energy on Ag, 32% on Cd and 28% on Se; and the lowest mode of the waves that double the cell, at q = (1/2, 1/2, 0), is 27 cm⁻¹, moving the atoms mostly perpendicular to c, with 49% of its kinetic energy on Ag, 33% on Se and 16% on In. Under 40 cm⁻¹ the fit can be off by tens of cm⁻¹, and can hide a weak instability.", "A separate calculation of its harmonic spectrum, by frozen waves, found no imaginary mode at its own wavevectors."]}, "run_times": {"this_property": ["Drawing of randomly displaced supercells: 1 s on 4 vCPUs (AMD EPYC).", "r²SCAN+rVV10 single point, 128 runs: from 9 s (24 atoms, 12 k-points) to 36 s (40 atoms, 16 k-points) on 16 vCPUs (AMD EPYC), summing to 35 min.", "r²SCAN+rVV10 single point, 16 runs (24 atoms, 9 k-points): 27 to 32 s each on 4 vCPUs (AMD EPYC), summing to 7.8 min.", "r²SCAN DFPT permittivity and Born charges with their ground state (8 atoms, 200 k-points, further k-points of its own for the field's response): 26 s on 16 vCPUs (AMD EPYC).", "phono3py and FourPhonon, phonon Boltzmann transport with three-phonon scattering and randomly sampled four-phonon processes, after a fit of force constants to given forces (8 atoms, 1,210 three-phonon q-points): 3.2 min on 16 vCPUs (AMD EPYC).", "Together these used 11 vCPU-hours."]}}